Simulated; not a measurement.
{"formula": "PbCuTe2O7", "space_group": "Pbcm", "property": "phonon spectrum", "method": {"name": "harmonic phonons by finite displacements in r²SCAN", "program": "Our DFT code for the forces and phonopy 4.13 for the interpolation, with our own scripts for the force constants and sums", "known_error": "In our tests of r²SCAN, 11 of 136 crystals with a measured structure had an imaginary mode, and in 7 crystals whose lowest mode was at 20i to 73i cm⁻¹, VASP's lay within 9 cm⁻¹ of it."}, "notes": ["The force constants are from frozen waves at 8 distinct wavevectors, on a superlattice that is at least 10 Å across.", "Its magnetic state has less symmetry than its space group, as has any distortion that comes with it, which can split modes, and where it makes two kinds of one named point, the softer is listed.", "The LO–TO splitting is from Born charges and ε∞ found by perturbation theory in our DFT code with PBEsol+U, on the crystal as relaxed in PBEsol+U, with a U of 7 eV on Cu, so the longitudinal modes and the highest frequency are less sure than the rest.", "The optical frequencies at Γ are without the shift of the longitudinal modes.", "The zone's boundary is listed only where a wave doubles the cell.", "The dispersion's lines are in the reciprocal axes of the conventional cell, and run from Γ up to the wave that doubles the primitive cell. A point with * is interpolated, which is least sure for the lowest branches, and can make a real mode imaginary. At ζ = 0 the longitudinal modes have their shift for that direction. The moments make some equivalent directions unlike. Each line is only one of those, and its indices don't say which. Only the lowest and the highest modes are listed, and … stands for the rest.", "A negative frequency is an imaginary one.", "Wavevectors q are in the reciprocal axes of the conventional cell.", "The vibrations are calculated without spin–orbit coupling, which can shift them with such heavy atoms.", "The remaining notes are on the crystal's structure and ground state.", "r²SCAN can choose the wrong magnetic order, or give one to a crystal that really has none."], "caution": "Some of these results are doubtful; see the notes after them.", "values": {"has_imaginary_modes": true, "most_imaginary_frequency_cm-1": -52, "most_imaginary_at": "q = (1/2, 0, 0)", "highest_frequency_cm-1": 797, "optical_frequencies_at_gamma_cm-1": [-22, 5, 17, 28, 31, 32, 40, 40, 45, 46, 51, 61, 62, 63, 67, 67, 68, 74, 75, 75, 83, 95, 99, 100, 102, 106, 115, 115, 115, 124, 125, 126, 127, 145, 148, 155, 158, 176, 178, 183, 188, 202, 205, 206, 209, 216, 218, 227, 236, 238, 244, 246, 249, 257, 260, 271, 285, 286, 286, 296, 301, 301, 305, 309, 309, 321, 327, 329, 342, 344, 350, 352, 365, 369, 372, 381, 381, 384, 391, 391, 393, 403, 405, 409, 419, 424, 426, 433, 437, 444, 448, 450, 460, 462, 466, 475, 476, 495, 530, 531, 533, 571, 573, 592, 595, 596, 598, 602, 602, 609, 613, 614, 616, 636, 636, 673, 687, 689, 691, 692, 693, 716, 719, 731, 734, 785, 790, 792, 794], "highest_longitudinal_frequency_at_gamma_cm-1": 797, "frequencies_at_zone_boundary_cm-1": {"q = (1/2, 0, 0)": [-52, -44, -29, -14, 36, 40, 47, 48, 52, 52, 52, 54, 57, 58, 63, 68, 75, 80, 80, 81, 90, 91, 100, 101, 102, 102, 102, 102, 104, 119, 126, 130, 132, 133, 138, 140, 152, 152, 154, 159, 183, 184, 188, 188, 195, 197, 201, 204, 206, 207, 207, 215, 219, 220, 221, 225, 262, 263, 280, 281, 289, 289, 298, 301, 307, 310, 317, 319, 320, 325, 326, 345, 346, 355, 358, 362, 372, 372, 386, 388, 389, 392, 395, 402, 407, 418, 419, 420, 420, 438, 450, 452, 455, 457, 463, 465, 469, 472, 480, 482, 512, 514, 516, 520, 572, 572, 575, 578, 592, 596, 609, 612, 614, 624, 645, 653, 667, 669, 677, 687, 689, 692, 693, 695, 713, 716, 729, 733, 785, 788, 791, 795], "q = (1/2, 1/2, 0)": [-48, -48, -21, -21, 45, 45, 47, 47, 49, 49, 52, 52, 54, 54, 64, 64, 83, 83, 83, 83, 89, 89, 100, 100, 101, 101, 104, 104, 108, 108, 128, 128, 133, 133, 139, 139, 153, 153, 156, 156, 184, 184, 188, 188, 197, 197, 202, 202, 205, 205, 211, 211, 220, 220, 223, 223, 262, 262, 281, 281, 289, 289, 299, 299, 308, 308, 321, 321, 322, 322, 330, 330, 356, 356, 359, 359, 372, 372, 388, 388, 390, 390, 398, 398, 407, 407, 420, 420, 444, 444, 444, 444, 456, 456, 463, 463, 470, 470, 481, 481, 513, 513, 519, 519, 572, 572, 577, 577, 594, 594, 611, 611, 619, 619, 648, 648, 668, 668, 687, 687, 688, 688, 693, 693, 714, 714, 731, 731, 786, 786, 794, 794], "q = (0, 1/2, 0)": [-12, -12, 13, 13, 17, 17, 32, 32, 37, 37, 40, 40, 48, 48, 54, 54, 65, 65, 68, 68, 72, 72, 90, 90, 98, 98, 100, 100, 109, 109, 119, 119, 125, 125, 132, 132, 149, 149, 157, 157, 177, 177, 185, 185, 204, 204, 207, 207, 217, 217, 230, 230, 244, 244, 247, 247, 258, 258, 278, 278, 286, 286, 297, 297, 306, 306, 307, 307, 324, 324, 336, 336, 347, 347, 362, 362, 371, 371, 381, 381, 392, 392, 399, 399, 406, 406, 417, 417, 425, 425, 443, 443, 445, 445, 459, 459, 464, 464, 476, 476, 528, 528, 532, 532, 572, 572, 594, 594, 596, 596, 602, 602, 611, 611, 616, 616, 636, 636, 687, 687, 692, 692, 693, 693, 718, 718, 734, 734, 791, 791, 796, 796], "q = (1/2, 0, 1/2)": [27, 27, 30, 30, 54, 54, 55, 55, 58, 58, 60, 60, 71, 71, 84, 84, 94, 94, 94, 94, 112, 112, 115, 115, 133, 133, 135, 135, 142, 142, 143, 143, 165, 165, 169, 169, 169, 169, 172, 172, 188, 188, 195, 196, 196, 196, 203, 203, 224, 224, 229, 229, 238, 238, 244, 244, 264, 264, 265, 265, 270, 270, 274, 274, 307, 307, 308, 308, 314, 314, 316, 316, 355, 355, 358, 358, 375, 375, 386, 386, 402, 402, 402, 402, 420, 420, 426, 426, 442, 442, 451, 451, 455, 455, 460, 460, 463, 463, 468, 468, 478, 478, 483, 483, 562, 562, 564, 564, 625, 625, 626, 626, 642, 642, 644, 644, 648, 648, 650, 650, 714, 714, 715, 715, 750, 750, 751, 751, 767, 767, 768, 768], "q = (1/2, 1/2, 1/2)": [29, 29, 29, 29, 54, 54, 54, 54, 59, 59, 59, 59, 77, 77, 77, 77, 95, 95, 95, 95, 113, 113, 113, 113, 134, 134, 134, 134, 143, 143, 143, 143, 167, 167, 167, 167, 170, 170, 170, 170, 192, 192, 192, 192, 199, 199, 199, 199, 227, 227, 227, 227, 240, 240, 240, 240, 267, 267, 267, 267, 271, 271, 271, 271, 308, 308, 308, 308, 314, 314, 314, 314, 357, 357, 357, 357, 380, 380, 380, 380, 402, 402, 402, 402, 423, 423, 423, 423, 446, 446, 446, 446, 458, 458, 458, 458, 467, 467, 467, 467, 480, 480, 480, 480, 563, 563, 563, 563, 626, 626, 626, 626, 643, 643, 643, 643, 649, 649, 649, 649, 714, 714, 714, 714, 750, 750, 750, 750, 768, 768, 768, 768], "q = (0, 1/2, 1/2)": [43, 43, 43, 43, 51, 51, 51, 51, 59, 59, 59, 59, 79, 79, 79, 79, 86, 86, 86, 86, 98, 98, 98, 98, 128, 128, 128, 128, 141, 141, 141, 141, 171, 171, 171, 171, 185, 185, 185, 185, 193, 193, 193, 193, 203, 203, 203, 203, 222, 222, 222, 222, 241, 241, 241, 241, 252, 252, 252, 252, 261, 261, 261, 261, 314, 314, 314, 314, 324, 324, 324, 324, 356, 356, 356, 356, 380, 380, 380, 380, 391, 391, 391, 391, 423, 423, 423, 423, 427, 427, 427, 427, 441, 441, 441, 441, 476, 476, 476, 476, 499, 499, 499, 499, 593, 593, 593, 593, 617, 617, 617, 617, 634, 634, 634, 634, 645, 645, 645, 645, 717, 717, 717, 717, 753, 753, 753, 753, 766, 766, 766, 766], "q = (0, 0, 1/2)": [43, 43, 44, 44, 49, 49, 52, 52, 58, 58, 60, 60, 78, 78, 80, 80, 85, 85, 90, 90, 95, 95, 100, 100, 128, 128, 128, 128, 140, 140, 142, 142, 170, 170, 173, 173, 185, 185, 185, 185, 191, 191, 195, 195, 202, 202, 203, 203, 220, 220, 223, 223, 240, 240, 242, 242, 252, 252, 253, 253, 259, 259, 262, 262, 312, 312, 317, 317, 323, 323, 324, 324, 352, 352, 358, 358, 376, 376, 386, 386, 390, 390, 394, 394, 420, 420, 424, 424, 426, 426, 427, 427, 436, 436, 445, 445, 475, 475, 476, 476, 497, 497, 500, 500, 593, 593, 593, 593, 617, 617, 617, 617, 634, 634, 635, 635, 644, 644, 645, 645, 717, 717, 718, 718, 753, 753, 753, 753, 765, 765, 767, 767]}, "dispersion_cm-1": {"(ζ, 0, 0)": {"ζ = 0": [-22, 0, 0, 0, 5, 17, 28, 31, 32, 40, 45, 46, 51, 56, 61, 62, 63, "…", 734, 785, 790, 794, 794], "ζ = 1/4*": [-38, -32, -10, 18, 20, 30, 39, 46, 47, 48, 51, 53, 61, 62, 64, "…", 734, 786, 790, 790, 795], "ζ = 1/2": [-52, -44, -29, -14, 36, 40, 47, 48, 52, 52, 52, 55, 57, 58, 63, "…", 733, 785, 788, 791, 795]}, "(0, ζ, 0)": {"ζ = 0": [-22, 0, 0, 0, 5, 17, 29, 31, 32, 40, 40, 45, 46, 52, 61, 62, 63, 67, "…", 734, 790, 792, 794, 797], "ζ = 1/4*": [-20, 7, 9, 9, 13, 21, 24, 31, 34, 36, 39, 46, 49, 51, 56, "…", 734, 790, 792, 795, 796], "ζ = 1/2": [-12, -12, 13, 13, 17, 17, 31, 31, 37, 37, 40, 40, 48, 48, 54, 54, 65, 65, 68, 68, 72, 72, 91, 91, 98, 98, 100, 100, 109, 109, "…", 693, 693, 718, 718, 734, 734, 791, 791, 796, 796]}, "(0, 0, ζ)": {"ζ = 0": [-22, 0, 0, 0, 5, 28, 31, 32, 40, 40, 45, 46, 46, 51, 61, 62, 63, 67, "…", 751, 785, 790, 792, 794], "ζ = 1/4*": [30, 33, 34, 40, 46, 46, 48, 51, 52, 53, 58, 63, 63, 63, 70, 71, "…", 755, 779, 780, 780, 786], "ζ = 1/2": [43, 43, 44, 44, 49, 49, 52, 52, 58, 58, 60, 60, 78, 78, 80, 80, 85, 85, 90, 90, 95, 95, 100, 100, 128, 128, 128, 128, 140, 140, "…", 753, 753, 765, 765, 767, 767]}}, "density_of_states": {"bin_width_cm-1": 40, "percent_of_modes": [3, 9, 9, 7, 7, 6, 6, 5, 5, 6, 6, 7, 3, 0, 4, 5, 4, 3, 3, 3], "percent_imaginary": 0.4}, "mean_frequency_cm-1": null, "zero_point_energy_meV_per_atom": null, "vibrational_entropy_J_per_K_mol_atoms": null, "isochoric_heat_capacity_J_per_K_mol_atoms": null}, "structure": {"cell": {"a": 7.205, "b": 15.214, "c": 5.472}, "sites": [["Pb", "4d", 0.2199, 0.0354, 0.25], ["Cu", "4d", 0.2562, 0.6121, 0.25], ["Te", "4d", -0.0009, 0.8283, 0.25], ["Te", "4d", 0.4935, 0.3256, 0.25], ["O", "4c", 0.1088, 0.25, 0], ["O", "4d", 0.2386, 0.3878, 0.25], ["O", "4d", 0.2316, 0.7697, 0.25], ["O", "8e", 0.0716, 0.589, 0.502], ["O", "8e", 0.4474, 0.5986, 0.0056]], "relaxed_in": "r²SCAN", "starting_structure": "a measured one from the Crystallography Open Database"}, "ground_state": {"method": "r²SCAN", "program": "our DFT code", "energy_above_hull_meV_per_atom": 0, "magnetic_order": "antiferromagnetic"}, "notes_on_the_results": {"notes": ["There are imaginary modes at 4 of the 8 wavevectors that were calculated. The lowest calculated mode is 52i cm⁻¹ at q = (1/2, 0, 0). It has 89% of its kinetic energy on O. O moves furthest. So the crystal would distort at 0 K, unless zero-point motion prevents it. Heat can make such a structure stable, which harmonic phonons can't show.", "The sums over the modes don't count as values, since they need every mode to be real. With every imaginary mode, which is 0.4% of all, taken as a real one of the same size, the sums over the zone give a mean frequency of 336 cm⁻¹, a zero-point energy of 62.5 meV per atom, and at 298 K an entropy of 23.5 and a heat capacity of 19.4 J/(K·mol of atoms). The lowest gap in the spectrum runs from 534 to 559 cm⁻¹.", "The forces are those of its calculated antiferromagnetic order at 0 K.", "The remaining notes are on the crystal's structure and ground state.", "Without a U, the gap in r²SCAN of a compound with moments on an open d shell can be several times too narrow."]}, "run_times": {"this_property": ["Our DFT code, r²SCAN single point, 301 runs (spin-polarised): from 2.5 min (88 atoms, 32 k-points) to 22 min (176 atoms, 16 k-points) on 16 vCPUs, summing to 60 h.", "Our DFT code, PBEsol+U single point, 2 runs (88 atoms, 12 k-points, spin-polarised): 30 to 74 s each on 16 vCPUs (Intel Xeon).", "Our DFT code, PBEsol+U search for the lowest filling of the orbitals (88 atoms, 4 k-points, spin-polarised, light settings): 2.0 min on 16 vCPUs (Intel Xeon).", "Our DFT code, PBEsol+U relaxation, 2 runs (88 atoms, spin-polarised): 94 s (12 k-points, 9 steps) and 1.7 min (36 k-points, 2 steps) on 16 vCPUs (Intel Xeon).", "Our DFT code, PBEsol+U single point with band energies, 2 runs (88 atoms, 36 k-points, spin-polarised): 2.3 min (bands at 33 k-points) and 2.7 min (bands at 21 k-points) on 16 vCPUs (Intel Xeon).", "Our DFT code, PBEsol+U DFPT permittivity and Born charges with their ground state (88 atoms, 12 k-points, further k-points of its own for the field's response, spin-polarised): 7.2 min on 16 vCPUs (Intel Xeon).", "phonopy, phonon spectrum and thermal properties from given force constants (44 atoms): 39 s on 4 vCPUs (Intel Xeon).", "phonopy, phonon density of states from given force constants (44 atoms): 6 s on 4 vCPUs (Intel Xeon).", "phonopy, phonon dispersion from given force constants (44 atoms): 3 s on 4 vCPUs (Intel Xeon).", "Together these used 965 vCPU-hours."]}}